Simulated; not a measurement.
{"formula": "Na2CuInF7", "space_group": "Pnma", "property": "altermagnetism and spin splitting", "method": {"name": "r²SCAN+U (U = 3 eV on Cu)", "program": "dft", "known_error": "Its classing of a given order agreed with a second analysis for all 137 antiferromagnets in our tests, and r²SCAN overstated the largest splitting by 40% in the one metal that we set against photoemission (Yang et al., arXiv:2405.12575)."}, "notes": ["These values belong to the calculated collinear order, which may well not be the real one, and another order would have others.", "The remaining notes are on the crystal's structure and ground state.", "In our tests on five chlorides and bromides, the gap in r²SCAN with a U was up to 1.5 eV too narrow. We have tested no fluoride, whose gap may be several eV too narrow.", "r²SCAN+U can choose the wrong magnetic order, or give one to a crystal that really has none."], "caution": "Some of these results are doubtful; see the notes after them.", "structure": {"cell": {"a": 10.279, "b": 7.289, "c": 7.543}, "sites": [["Na", "4a", 0, 0, 0], ["Na", "4c", 0.2381, 0.25, 0.2774], ["Cu", "4b", 0, 0, 0.5], ["In", "4c", 0.2228, 0.25, 0.7509], ["F", "4c", 0.0769, 0.25, 0.5084], ["F", "4c", 0.1403, 0.25, 0.0048], ["F", "4c", 0.3465, 0.25, 0.5366], ["F", "8d", 0.1238, -0.005, 0.7329], ["F", "8d", 0.1369, 0.5521, 0.3419]], "relaxed_in": "r²SCAN+U (U = 3 eV on Cu)", "starting_structure": "a calculated one from the Materials Project"}, "values": {"is_altermagnet": true, "largest_spin_moment_within_a_sphere_μB": 0.81, "wave_type": "d", "mean_splitting_in_the_top_1_eV_of_filled_states_eV": 0.002, "mean_splitting_in_the_bottom_1_eV_of_empty_states_eV": 0.002, "largest_splitting_in_those_filled_states_eV": 0.009, "is_clearly_below_other_sorts_of_order": false, "best_other_order_less_best_altermagnet_meV_per_magnetic_atom": 0.0}, "ground_state": {"method": "r²SCAN+U", "program": "dft", "energy_above_hull_meV_per_atom": 0, "magnetic_order": "antiferromagnetic"}, "notes_on_the_results": {"notes": ["In the calculated order, spins are opposed in all of the Cu–Cu pairs at 3.64 Å. The real crystal's pattern can be another.", "It is an altermagnet, of d-wave type. No translation or inversion takes one spin's atoms to the other's, but a twofold screw rotation does. So the two spins' bands are split, with a sign that changes across two surfaces through Γ. Of the orders that were searched, the best that isn't an altermagnet lies within 0.5 meV per Cu of it, which is too close to rank. That compares the best order of each sort on the structure and k-points of the search's rougher runs, and so leaves out what each gains by relaxing. An order that alternates from cell to cell is no altermagnet. For each of the 7 distinct ways to double the cell, the one that is most like this order was also run, with no atom moved from this order's own relaxed structure. The lowest of those, which alternates across the (100) planes, lies within 0.5 meV per Cu of it, which is too close to rank. The energy that is given for the best other order counts the lowest of the doubled cells too.", "The splittings leave out spin–orbit coupling, and are between each band and the same band of the other spin at its k-point. A mean splitting is over a mesh of 251 k-points that is skewed to keep off the planes where symmetry allows no splitting. The largest splitting found in the top 1 eV of the filled states is 0.009 eV, between −0.72 and −0.71 eV from the valence top, at a point near k = (0.32, 0.28, 0.3). Bands are paired in order of energy, which understates a splitting where they cross. Here k is in the reciprocal axes of the conventional cell.", "The remaining notes are on the crystal's structure and ground state.", "The crystal's relaxation moved far from the starting structure."]}, "run_times": {"this_property": ["r²SCAN+U single point with band energies (44 atoms, 72 k-points, bands at 125 k-points, spin-polarised): 1.8 min on 16 vCPUs (AMD EPYC).", "r²SCAN+U single point, 8 runs (spin-polarised): from 30 s (44 atoms, 32 k-points) to 84 s (88 atoms, 16 k-points) on 16 vCPUs (AMD EPYC), summing to 9.2 min.", "Together these used 2.9 vCPU-hours."]}}